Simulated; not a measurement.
{"material": "amorphous Si₃₂Se₆₈", "family": "selector and phase-change alloys", "design": {"base": "Se", "second": "Si", "second_percent": 32, "third": null, "third_percent": 0, "fourth": null, "fourth_percent": 0}, "nominal_atomic_percent": {"Se": 68.0, "Si": 32.0}, "method": "One cell of this glass, which learned potentials quenched from the melt and DFT then relaxed. One cell's values scatter about the glass's. The melts were cooled under a load, which was chosen to bring six trial glasses near their measured densities. So fast a quench leaves more disorder than a real glass has, and the composition may really crystallise or unmix. VASP then calculated the cells in r²SCAN+rVV10 at one k-point, without spin. A cell counts as relaxed if no force is over 0.15 eV/Å. A learned potential proposes how the ions follow a strain or a field, and directions in which it slides are pinned. That can leave one cell's modulus a fifth too high. The moduli are Voigt's averages, an upper bound. Neighbours are counted within 0.4 Å of the sum of their covalent radii but not across four-membered rings, and their means are over the atoms. The mean bond length averages each kind of bond's median. The formation energy is from the elements' crystals and molecules, whose runs had their own cutoff and k-meshes, with no correction. The electrons' responses are plain r²SCAN's. The spectrum is of independent electrons on a finer mesh, with the empty bands raised by HSE06's shift. Tauc's line is fitted where α is 100,000 to 400,000 per cm. The index is at 1550 nm, from that spectrum alone. The index leaves out the defects' absorption, below the Tauc gap or under 0.25 eV in r²SCAN. A nearly gapless cell's index can be a fifth from the others'.", "check_against_measurements": {"summary": "Against measurements on chalcogenide films and glasses, this method's mean error, and its root-mean-square error in a change, were: density 3% low and 4% (32 cases, and 1 with no value); Young's modulus 14% low and 20% (32 cases); index 7% high and 11% (18 cases); dielectric constant κ 4% high and 24% (8 cases, and 2 with no value); Tauc gap 22% low and 29% (27 cases). Over amorphous materials of all sorts, they were 1% high and 2% for 50 bond lengths, and 1% high and 13% for 53 coordination numbers. Between like materials the Tauc gap did no better than predicting no change. There were too few cases to judge dielectric constant κ. No formation energy or thermal conductivity was compared.", "properties": {"density": {"bar": "met", "least_change_taken_as_resolved": "10%"}, "Young's modulus": {"bar": "missed, with an error in a change of 20%, against a bar of 13% and 44% for predicting no change", "least_change_taken_as_resolved": "22%"}, "refractive index": {"bar": "missed, with an error in a change of 11%, against a bar of 3.5% and 22% for predicting no change", "least_change_taken_as_resolved": "13%"}, "mean bond length": {"bar": "missed, with an error in a change of 2.7% among films, against a bar of 2% and 22% for predicting no change", "least_change_taken_as_resolved": "4%"}, "mean coordination number": {"bar": "missed, with an error in a change of 13% (15% among films), against a bar of 10% and 69% for predicting no change", "least_change_taken_as_resolved": "17%"}}, "failed": {"Tauc gap, between like materials": "an error in a change of 29%, against a bar of 9% and 24% for predicting no change"}}, "atoms_in_the_cell": {"Se": 68, "Si": 32}, "density_g_per_cm3": 3.359, "youngs_modulus_gpa": 16.421, "mean_coordination": 2.64, "mean_bond_length_angstrom": 2.295, "formation_energy_ev_per_atom": -0.355, "bulk_modulus_gpa": 11.571, "shear_modulus_gpa": 6.498, "failures": [], "structure_from_the_learned_potential": {"cubic_cell_side_angstrom": 14.531, "positions_angstrom": {"Se": [[11.171, 13.141, 4.074], [4.834, 0.59, 0.288], [5.797, 3.757, 1.315], [13.443, 7.052, 0.32], [4.699, 6.036, 8.859], [10.811, 4.165, 2.906], [9.285, 7.857, 11.243], [2.906, 12.022, 12.955], [8.382, 10.997, 2.942], [0.928, 8.567, 3.01], [8.144, 0.8, 9.317], [8.13, 0.757, 2.065], [7.679, 3.686, 4.362], [14.468, 2.765, 11.749], [3.14, 11.69, 8.811], [1.052, 6.755, 9.108], [13.258, 10.466, 5.797], [0.211, 13.756, 10.543], [2.517, 5.802, 5.748], [6.257, 3.344, 7.407], [11.958, 7.445, 4.773], [12.535, 8.164, 12.961], [8.638, 4.161, 10.423], [2.133, 3.545, 14.457], [2.49, 3.311, 8.672], [11.272, 12.932, 9.248], [1.014, 9.743, 10.756], [12.655, 2.093, 8.988], [4.581, 0.224, 7.967], [7.771, 0.234, 5.755], [12.155, 11.869, 12.512], [6.153, 11.691, 0.162], [10.673, 1.775, 6.053], [0.417, 10.418, 14.294], [0.012, 4.983, 3.205], [7.326, 8.071, 0.383], [13.569, 4.788, 6.769], [14.071, 13.868, 6.475], [5.345, 13.89, 11.549], [13.634, 10.264, 9.42], [12.171, 10.187, 2.016], [3.818, 8.578, 14.486], [6.897, 11.799, 8.96], [0.299, 12.513, 3.148], [2.236, 2.756, 2.166], [3.273, 11.58, 2.118], [4.827, 1.314, 4.049], [8.668, 12.868, 12.089], [5.69, 9.158, 7.228], [11.435, 0.918, 12.047], [9.045, 11.547, 6.551], [9.425, 9.156, 0.264], [5.37, 12.313, 5.536], [1.606, 2.277, 5.396], [5.903, 9.951, 11.706], [8.438, 7.151, 3.705], [10.001, 5.074, 6.581], [8.043, 2.119, 13.221], [4.989, 2.667, 11.034], [6.413, 5.615, 12.658], [0.043, 0.21, 14.173], [2.365, 10.157, 5.624], [2.363, 8.898, 9.121], [9.143, 8.131, 7.408], [9.962, 5.502, 13.787], [5.303, 9.039, 3.546], [12.831, 3.45, 0.367], [13.302, 1.226, 3.234]], "Si": [[13.276, 12.509, 4.834], [5.863, 9.547, 13.964], [0.755, 4.41, 5.328], [13.726, 0.617, 12.067], [4.655, 10.181, 5.427], [10.325, 7.686, 13.284], [7.787, 9.624, 6.367], [6.626, 1.102, 7.578], [11.796, 9.642, 4.23], [6.743, 1.83, 0.533], [7.094, 1.521, 3.976], [2.668, 10.557, 0.16], [12.96, 3.406, 2.647], [14.043, 1.366, 5.416], [1.663, 10.71, 3.498], [10.028, 11.206, 4.519], [6.919, 3.567, 11.807], [12.727, 2.623, 6.902], [2.605, 5.51, 8.061], [9.906, 3.542, 4.906], [4.949, 12.482, 7.847], [9.83, 7.058, 5.527], [0.186, 2.48, 13.998], [5.155, 11.902, 12.629], [7.505, 9.204, 4.081], [4.694, 3.759, 9.041], [13.078, 12.199, 10.438], [8.587, 5.831, 11.985], [4.372, 2.079, 1.955], [7.284, 13.518, 10.382], [10.784, 13.346, 11.437], [14.025, 9.027, 1.334]]}}, "structure_relaxed_by_dft": {"cubic_cell_side_angstrom": 14.579, "positions_angstrom": {"Se": [[11.221, 13.189, 4.099], [4.86, 0.517, 0.374], [5.779, 3.725, 1.348], [13.435, 7.13, 0.331], [4.806, 6.1, 8.829], [10.86, 4.161, 2.931], [9.246, 7.84, 11.259], [2.931, 12.175, 13.121], [8.435, 11.03, 2.934], [0.886, 8.631, 3.01], [8.128, 0.781, 9.356], [8.162, 0.763, 2.116], [7.728, 3.705, 4.426], [14.472, 2.68, 11.79], [3.073, 11.751, 8.732], [1.206, 7.174, 8.639], [13.282, 10.529, 5.864], [0.203, 13.719, 10.603], [2.72, 5.687, 5.595], [6.154, 3.305, 7.427], [12.029, 7.526, 4.828], [12.562, 8.195, 12.98], [8.605, 4.136, 10.503], [2.124, 3.349, 14.463], [2.428, 3.549, 8.74], [11.368, 12.775, 9.223], [1.157, 9.77, 10.969], [12.666, 2.319, 9.013], [4.569, 0.159, 7.992], [7.796, 0.252, 5.81], [12.147, 11.887, 12.556], [6.212, 11.725, 0.197], [10.742, 1.822, 6.097], [0.426, 10.485, 14.358], [0.04, 4.962, 3.231], [7.347, 8.111, 0.378], [13.712, 4.842, 6.726], [13.994, 13.976, 6.573], [5.363, 13.952, 11.627], [13.794, 10.13, 9.65], [12.2, 10.292, 2.043], [3.804, 8.653, 14.538], [6.852, 11.813, 8.973], [0.353, 12.599, 3.285], [2.212, 2.637, 2.154], [3.266, 11.633, 2.19], [4.856, 1.347, 4.125], [8.69, 12.805, 12.02], [5.713, 9.207, 7.196], [11.41, 0.85, 11.942], [9.017, 11.62, 6.538], [9.444, 9.206, 0.214], [5.295, 12.347, 5.477], [1.662, 2.218, 5.432], [5.871, 10.02, 11.777], [8.531, 7.192, 3.684], [10.064, 5.132, 6.612], [8.019, 2.107, 13.297], [4.935, 2.713, 11.083], [6.406, 5.612, 12.761], [14.452, 0.125, 14.219], [2.402, 10.017, 5.615], [2.651, 9.163, 9.286], [9.173, 8.181, 7.404], [9.996, 5.555, 13.838], [5.371, 9.067, 3.497], [12.874, 3.456, 0.386], [13.343, 1.231, 3.286]], "Si": [[13.31, 12.575, 4.912], [5.87, 9.594, 14.034], [0.87, 4.369, 5.305], [13.704, 0.54, 12.078], [4.674, 10.172, 5.372], [10.333, 7.735, 13.285], [7.833, 9.666, 6.346], [6.623, 1.08, 7.62], [11.833, 9.722, 4.262], [6.746, 1.801, 0.58], [7.127, 1.543, 4.024], [2.674, 10.634, 0.213], [13.014, 3.401, 2.666], [14.112, 1.389, 5.46], [1.652, 10.735, 3.541], [10.059, 11.26, 4.537], [6.884, 3.565, 11.897], [12.806, 2.691, 6.871], [2.736, 5.666, 7.918], [9.962, 3.591, 4.952], [4.986, 12.489, 7.77], [9.896, 7.107, 5.528], [0.12, 2.39, 14.048], [5.167, 11.98, 12.741], [7.573, 9.233, 4.057], [4.674, 3.824, 9.107], [13.151, 12.131, 10.506], [8.583, 5.823, 12.059], [4.379, 2.033, 2.007], [7.252, 13.542, 10.401], [10.799, 13.306, 11.373], [14.021, 9.111, 1.335]]}}, "run_times": ["melt and quench on a learned NEP in LAMMPS, and an anneal on PET-MAD-S 1.6, 6 runs (100 atoms): 997 to 1,297 s each on 4 vCPUs (AMD EPYC).", "r²SCAN+rVV10 relaxation in VASP, 6 runs (100 atoms): 373 to 9,435 s each on 16 vCPUs (AMD EPYC, Intel Xeon).", "r²SCAN response to a field in VASP, 4 runs (100 atoms): 891 to 1,786 s each on 16 vCPUs (AMD EPYC, Intel Xeon).", "r²SCAN+rVV10 force constants in VASP, 4 runs (100 atoms): 722 to 1,185 s each on 16 vCPUs (AMD EPYC).", "r²SCAN+rVV10 elastic constants in VASP, 5 runs (100 atoms): 639 to 1,347 s each on 16 vCPUs (AMD EPYC, Intel Xeon).", "HSE06 levels in VASP, 4 runs (100 atoms): 128 to 251 s each on 16 vCPUs (AMD EPYC, Intel Xeon).", "r²SCAN optical spectrum in VASP, 4 runs (100 atoms): 441 to 1,116 s each on 16 vCPUs (AMD EPYC, Intel Xeon).", "r²SCAN+rVV10 elastic constants in VASP, with no result: 4,068 s on 16 vCPUs (AMD EPYC)."]}